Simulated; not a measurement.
{"material": "amorphous Y₀.₇P₀.₃O₁.₈ on monolayer WSe₂", "family": "amorphous insulators on monolayer channels", "design": {"channel": "WSe2", "host": "Y", "guest": "P", "share": 0.3, "nitrogen": 0}, "what": "one cell of amorphous Y₀.₇P₀.₃O₁.₈", "formula": "Y25O65P11", "method": "Quenched from the melt with the learned potential PET-MAD, which also gave the vibrations, and relaxed with its cell in r²SCAN (our DFT code). The gap with vibrations is from one snapshot, so its difference from the gap at rest is noisy. A gap is at Γ. It passes over one filled level for every 20 anions, and up to as many empty ones that are spread over fewer than ten atoms. The optical permittivity is from r²SCAN in VASP.", "check_against_measurements": {"summary": "This method failed its check, against 20 barriers for holes by photoemission on MoS₂ and WS₂ of one or more layers. A change of insulator was 1.31 eV off (root mean square), where 0.5 was allowed and predicting no change gives 1.28. The values were 1.0 eV off, and the worst, one each of TiO₂ and ZnO, 2.5 eV. Three changes of channel on silica were 0.95 eV off, against 0.57. Six conduction edges by internal photoemission were from 0.4 eV too low to 1.4 eV too high. These figures are from before hydrogen was tethered to the anions in the melt. The channel's gap, which the barrier for electrons subtracts, is unchecked, as are the density, the permittivity and the bonds.", "properties": {}}, "caveats": ["By our own rule, a cell is partly crystallised if its cations' strongest Bragg peak is over half a perfect crystal's. Glassy ones have 0.15 to 0.4 of it, and some lie between.", "The hybrid's gaps of these glasses can miss those of real films by about 2 eV either way. Silica's is 9.9 eV against a measured 8.9 (Afanas'ev and Stesmans, 2000)."], "quench_ps": 14.1, "partly_crystallised": false, "density_g_cm3": 4.225, "optical_permittivity_zz": 3.187, "gap_ev": {"r2scan": 4.812, "hse06": 5.85, "dielectric_dependent_pbe0": 7.185, "dielectric_dependent_pbe0_with_vibrations": 6.953}, "cations": {"P": {"anions_around": 4.0, "median_bond_angstrom": 1.539}, "Y": {"anions_around": 6.88, "median_bond_angstrom": 2.331}}, "largest_force_left_ev_angstrom": 0.056, "structure_from_learned_potential": {"lattice_angstrom": [[11.252, 0.0, 0.0], [0.0, 11.252, 0.0], [0.0, 0.0, 11.252]], "sites_fractional": [["O", 0.9607, 0.1441, 0.7781], ["P", 0.4774, 0.3034, 0.3413], ["Y", 0.7475, 0.8061, 0.7023], ["O", 0.1627, 0.0153, 0.329], ["P", 0.3719, 0.9937, 0.7993], ["O", 0.305, 0.5509, 0.7893], ["O", 0.6121, 0.4754, 0.5816], ["P", 0.6624, 0.5943, 0.8534], ["O", 0.9966, 0.9858, 0.5099], ["O", 0.4299, 0.1985, 0.4156], ["Y", 0.2813, 0.643, 0.9759], ["O", 0.176, 0.3296, 0.7317], ["O", 0.6402, 0.2395, 0.0753], ["O", 0.5055, 0.2947, 0.8841], ["Y", 0.2637, 0.3234, 0.5249], ["Y", 0.1927, 0.4232, 0.1724], ["O", 0.5637, 0.8261, 0.325], ["O", 0.444, 0.4191, 0.4019], ["Y", 0.5791, 0.0307, 0.4459], ["O", 0.4094, 0.3691, 0.6594], ["O", 0.7664, 0.6784, 0.8696], ["Y", 0.0545, 0.1602, 0.3893], ["O", 0.1628, 0.2248, 0.113], ["O", 0.1771, 0.1462, 0.5483], ["O", 0.6321, 0.164, 0.581], ["O", 0.2989, 0.0971, 0.8653], ["O", 0.6715, 0.7429, 0.1099], ["O", 0.502, 0.6491, 0.45], ["O", 0.3625, 0.9937, 0.138], ["O", 0.892, 0.6072, 0.2066], ["Y", 0.8094, 0.1277, 0.6529], ["Y", 0.9079, 0.6571, 0.394], ["Y", 0.1424, 0.1342, 0.7362], ["O", 0.0003, 0.4128, 0.2105], ["O", 0.8483, 0.4782, 0.4676], ["O", 0.9426, 0.8077, 0.7772], ["O", 0.7111, 0.68, 0.4038], ["Y", 0.2252, 0.9396, 0.5014], ["O", 0.6921, 0.0426, 0.289], ["Y", 0.8796, 0.3521, 0.8589], ["O", 0.3873, 0.9722, 0.3947], ["O", 0.7575, 0.9734, 0.779], ["O", 0.8923, 0.8649, 0.3461], ["O", 0.5818, 0.5471, 0.1897], ["Y", 0.759, 0.2002, 0.2101], ["P", 0.5934, 0.7482, 0.4316], ["O", 0.9761, 0.5146, 0.8153], ["Y", 0.6464, 0.4875, 0.3972], ["Y", 0.3303, 0.3606, 0.8438], ["P", 0.0365, 0.1761, 0.0908], ["O", 0.695, 0.4663, 0.8299], ["Y", 0.6273, 0.1184, 0.9255], ["Y", 0.3647, 0.8293, 0.244], ["O", 0.3421, 0.4477, 0.0265], ["Y", 0.9639, 0.6481, 0.974], ["O", 0.3199, 0.9928, 0.6728], ["O", 0.9637, 0.1582, 0.2074], ["Y", 0.7811, 0.8934, 0.1711], ["Y", 0.528, 0.3852, 0.0586], ["O", 0.0411, 0.4015, 0.5494], ["O", 0.9623, 0.2529, 0.0088], ["O", 0.1053, 0.9406, 0.8255], ["O", 0.7817, 0.4104, 0.2345], ["Y", 0.2259, 0.95, 0.0115], ["P", 0.9087, 0.3725, 0.5329], ["O", 0.581, 0.654, 0.7618], ["O", 0.8916, 0.2543, 0.4626], ["P", 0.5752, 0.6524, 0.1051], ["O", 0.2345, 0.7883, 0.1017], ["Y", 0.6, 0.319, 0.6945], ["P", 0.215, 0.6246, 0.424], ["O", 0.5862, 0.5822, 0.9764], ["P", 0.8854, 0.4728, 0.1715], ["Y", 0.4458, 0.5616, 0.6279], ["Y", 0.3095, 0.1195, 0.2683], ["O", 0.7791, 0.9803, 0.5127], ["O", 0.3447, 0.8777, 0.8671], ["O", 0.6133, 0.2951, 0.3333], ["O", 0.134, 0.8026, 0.6461], ["P", 0.08, 0.8176, 0.768], ["O", 0.1982, 0.2848, 0.3449], ["O", 0.9124, 0.8303, 0.0385], ["Y", 0.9077, 0.9793, 0.9113], ["O", 0.268, 0.7514, 0.4188], ["O", 0.0543, 0.0527, 0.0342], ["O", 0.4225, 0.295, 0.215], ["O", 0.7701, 0.0371, 0.0432], ["P", 0.8893, 0.9085, 0.477], ["O", 0.8823, 0.7905, 0.5486], ["O", 0.2376, 0.5624, 0.307], ["O", 0.4505, 0.7034, 0.1012], ["O", 0.2656, 0.5488, 0.531], ["O", 0.8445, 0.3464, 0.6511], ["O", 0.5031, 0.0223, 0.803], ["O", 0.7329, 0.223, 0.812], ["Y", 0.1222, 0.5303, 0.7033], ["O", 0.1255, 0.5594, 0.0439], ["O", 0.0835, 0.6355, 0.4568], ["O", 0.1258, 0.717, 0.8511], ["O", 0.6062, 0.825, 0.5445], ["O", 0.8631, 0.4755, 0.0353]]}, "structure_after_r2scan": {"lattice_angstrom": [[11.618, 0.056, 0.218], [0.056, 11.115, 0.142], [0.218, 0.142, 10.974]], "sites_fractional": [["O", 0.9545, 0.152, 0.782], ["P", 0.4841, 0.3039, 0.3449], ["Y", 0.7422, 0.8147, 0.6978], ["O", 0.1739, 0.0184, 0.3325], ["P", 0.3743, 0.9874, 0.8005], ["O", 0.3069, 0.5509, 0.7857], ["O", 0.61, 0.4704, 0.5764], ["P", 0.66, 0.5938, 0.8433], ["O", 0.9843, 0.9964, 0.5102], ["O", 0.4306, 0.2017, 0.4269], ["Y", 0.2793, 0.6477, 0.9725], ["O", 0.1807, 0.3315, 0.7316], ["O", 0.6463, 0.2459, 0.0692], ["O", 0.4985, 0.2886, 0.886], ["Y", 0.2735, 0.3192, 0.5263], ["Y", 0.1861, 0.4255, 0.1701], ["O", 0.5767, 0.8307, 0.3126], ["O", 0.4492, 0.4237, 0.3984], ["Y", 0.5805, 0.0321, 0.4531], ["O", 0.4102, 0.3645, 0.6585], ["O", 0.7621, 0.6749, 0.8589], ["Y", 0.0624, 0.1638, 0.3935], ["O", 0.1415, 0.2394, 0.0942], ["O", 0.1813, 0.1408, 0.5558], ["O", 0.6363, 0.1611, 0.5846], ["O", 0.2957, 0.0937, 0.8566], ["O", 0.6631, 0.7488, 0.0913], ["O", 0.5101, 0.652, 0.4401], ["O", 0.3624, 0.999, 0.1303], ["O", 0.8837, 0.6073, 0.2106], ["Y", 0.8111, 0.1314, 0.6517], ["Y", 0.9163, 0.6592, 0.3966], ["Y", 0.1328, 0.1393, 0.746], ["O", 0.9976, 0.4156, 0.2172], ["O", 0.8518, 0.4812, 0.4651], ["O", 0.9449, 0.8113, 0.7826], ["O", 0.7176, 0.6858, 0.4029], ["Y", 0.2373, 0.9404, 0.5057], ["O", 0.6967, 0.0426, 0.2974], ["Y", 0.8679, 0.3512, 0.8611], ["O", 0.3954, 0.9717, 0.3898], ["O", 0.7563, 0.9749, 0.7889], ["O", 0.8935, 0.8703, 0.3461], ["O", 0.5896, 0.5466, 0.1842], ["Y", 0.7645, 0.1958, 0.2005], ["P", 0.5997, 0.7516, 0.425], ["O", 0.9738, 0.5104, 0.8121], ["Y", 0.6542, 0.4878, 0.3892], ["Y", 0.3285, 0.3575, 0.8472], ["P", 0.024, 0.177, 0.0921], ["O", 0.689, 0.4619, 0.8302], ["Y", 0.6274, 0.1099, 0.93], ["Y", 0.3705, 0.8295, 0.2403], ["O", 0.3394, 0.4489, 0.0291], ["Y", 0.9616, 0.6481, 0.9687], ["O", 0.3451, 0.9802, 0.6664], ["O", 0.9674, 0.1491, 0.2196], ["Y", 0.7689, 0.8839, 0.1823], ["Y", 0.5262, 0.3854, 0.0533], ["O", 0.0368, 0.4004, 0.5514], ["O", 0.9297, 0.2446, 0.0248], ["O", 0.104, 0.9412, 0.8297], ["O", 0.7852, 0.403, 0.2392], ["Y", 0.2208, 0.9558, 0.019], ["P", 0.9096, 0.3741, 0.534], ["O", 0.5859, 0.6533, 0.7463], ["O", 0.8968, 0.2536, 0.4669], ["P", 0.5733, 0.6544, 0.0977], ["O", 0.2376, 0.7902, 0.1089], ["Y", 0.596, 0.3142, 0.6965], ["P", 0.2158, 0.6242, 0.422], ["O", 0.5774, 0.5871, 0.9663], ["P", 0.8851, 0.4721, 0.1761], ["Y", 0.4459, 0.5576, 0.6193], ["Y", 0.3223, 0.1202, 0.2725], ["O", 0.7757, 0.9702, 0.5261], ["O", 0.3375, 0.8724, 0.8738], ["O", 0.6151, 0.2912, 0.3373], ["O", 0.1296, 0.8173, 0.639], ["P", 0.0776, 0.8217, 0.7667], ["O", 0.2067, 0.2849, 0.3414], ["O", 0.906, 0.8256, 0.0459], ["Y", 0.9036, 0.9773, 0.9175], ["O", 0.2727, 0.7495, 0.4184], ["O", 0.0496, 0.0574, 0.0281], ["O", 0.4358, 0.289, 0.2166], ["O", 0.766, 0.0339, 0.052], ["P", 0.8888, 0.9106, 0.4797], ["O", 0.8889, 0.7881, 0.5528], ["O", 0.236, 0.5648, 0.3011], ["O", 0.4499, 0.7005, 0.1031], ["O", 0.2651, 0.5426, 0.5283], ["O", 0.8401, 0.3502, 0.6537], ["O", 0.5001, 0.0142, 0.8181], ["O", 0.728, 0.221, 0.8123], ["Y", 0.1237, 0.5273, 0.7041], ["O", 0.1231, 0.5641, 0.0395], ["O", 0.0881, 0.6381, 0.46], ["O", 0.1244, 0.7131, 0.8425], ["O", 0.6011, 0.8281, 0.5403], ["O", 0.8673, 0.4769, 0.0371]]}, "run_times": ["r²SCAN and HSE06 on the channel in our DFT code, 2 runs (3 to 12 atoms): 24 to 45 s each on 16 vCPUs (AMD EPYC, Intel Xeon).", "melt, quench and vibrations of the glass with PET-MAD, 6 runs (101 atoms): 1,452 to 2,289 s each on 4 vCPUs (AMD EPYC).", "r²SCAN relaxation of the glass in our DFT code, 6 runs (101 atoms): 129 to 437 s each on 16 vCPUs (AMD EPYC).", "levels of the glass in our DFT code, once with HSE06 and twice with dielectric-dependent PBE0, 6 runs (101 atoms): 184 to 382 s each on 16 vCPUs (AMD EPYC).", "melt and quench of the film with PET-MAD, 16 runs (135 atoms): 2,142 to 3,860 s each on 4 vCPUs (AMD EPYC).", "relaxation of the sheet on the film with PET-MAD and D3, 16 runs (171 atoms): 523 to 756 s each on 4 vCPUs (AMD EPYC).", "r²SCAN+rVV10 relaxation of the stack in our DFT code, 16 runs (171 atoms): 76 to 296 s each on 16 vCPUs (AMD EPYC, Intel Xeon)."]}